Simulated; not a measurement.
{"material": "amorphous SiO₂/largely crystalline HfO₂ with an oxide layer of 50% Al and 50% Bi", "family": "dipole layers between amorphous silica and largely crystalline hafnia", "design": {"dopant": "Bi", "codopant": "Al", "share": 50}, "added_cations_1e14_per_cm2": {"Al": 3.63, "Bi": 3.63}, "method": "Learned potentials made this structure. NEP89 quenched the two films, and PET-MAD relaxed them, and then, with every mass set to 25 u, melted the middle of the stack at 5000 K, held it at 3200 K for 4.5 ps, cooled it to 1400 K in 9 ps and then to 100 K, and relaxed it. r²SCAN at 500 eV (PAW, Γ point, dipole correction) then relaxed it for up to 12 steps, towards 0.12 eV/Å. Atoms tagged 0 stayed where the potentials put them, and those tagged 2 moved as one body. The undoped stacks' and crystalline oxides' values were calculated beforehand in the DFT code, with the same PAW files. A threshold shift is the vacuum step of a blank, which is the same stack with a layer of HfO₂, less this stack's.", "check_against_measurements": "This method missed its check: for six elements, differences between mean shifts were 0.32 V off, where 0.25 was allowed and predicting no change gives 0.44. That supports a large change's direction, and not its size. The other quantities are unchecked. Measured with Al alone, in other stacks: +40 mV for each 10¹⁴/cm² (Suarez-Segovia et al., IEEE Electron Device Letters), and +0.12 V for 0.56 nm of its oxide (Zheng et al., IEEE Transactions on Electron Devices, 2022). No measured shift was compared for Bi.", "limits": "There is no silicon channel, gate metal or fixed charge, and the layer was put at the interface by hand. The potentials have no explicit long-range electrostatics. PET-MAD's energies favour large dipoles more than r²SCAN's do, so it probably exaggerates differences between layers. The slab's free faces can set its gap. The melt's height is fixed by an assumed volume for each oxide, which the added thickness mostly repeats.", "note": "This is one small glass. Its step scatters from glass to glass by 0.6 to 1.2 V, depending on the layer, so only the mean of many is a prediction. A state's shares are as the DFT code divides it among the atoms, and another division would give other shares.", "zero_of_the_shifts": "The blank only adds HfO₂ to HfO₂, which should shift nothing, yet its vacuum step lies 0.26 ± 0.05 V from that of the stack with no layer, for an unknown cause. So the zero of these shifts is unsure by about that much, and those from the blank were mostly more negative than the measured ones.", "threshold_shift_of_all_cells_V": {"mean": -0.333, "standard_error": 0.073, "cells": 126, "mean_from_the_stack_with_no_layer": -0.07}, "r2SCAN": {"vacuum_step_hafnia_less_silica_eV": -1.712, "slab_gap_eV": 3.778, "highest_filled_state_shares": {"O": 0.88, "Si": 0.03, "Hf": 0.02, "Bi": 0.07, "Al": 0.01}, "lowest_empty_state_shares": {"O": 0.44, "Si": 0.04, "Hf": 0.03, "Bi": 0.49, "Al": 0.0}, "threshold_shift_V": -0.145, "largest_force_left_eV_per_angstrom": 0.504, "dopants": {"Al": {"effective_coordination_number": 3.92, "oxygen_bond_angstrom": 1.768, "share_of_its_oxygens_on_Si": 0.33, "share_of_its_oxygens_on_Hf": 0.73}, "Bi": {"effective_coordination_number": 4.02, "oxygen_bond_angstrom": 2.238, "share_of_its_oxygens_on_Si": 0.5, "share_of_its_oxygens_on_Hf": 0.56}}, "Si_O_Si_bridges": 41, "oxygens_on_one_Si": 14, "O_O_bonds": 0}, "structure_from_the_learned_potentials": {"cell_angstrom": [10.5, 10.5, 29.0], "elements": "O O Si O Si O O O O O Si Si O O O O O O O Si O O Si O O O O O Si O O O O Si O Si O Si O O Si O O O Si O O O Si O Si Si Si Si Si O O O O O O O O O Si Si Si Si O Si O Si Hf O O O Hf Hf O O O O O O Hf Hf O O O O O O O O O O O O O O O Hf Hf O O Hf Hf O O Hf Hf O O O Hf O O Hf Hf Hf O Hf O O O O O Hf O O Hf Hf O Hf O O O O Hf Hf O O Hf Hf O O Bi O O Al O O Al O O O Al Bi Bi O O Bi Al O", "tags": "00010011011110000011101100110101000001010110010010111111110011111000000011221221212122212111122122222211211112222122112211212112221121111212111211111111111111111111", "positions_angstrom": [[3.497, 2.172, 6.217], [4.709, 10.22, 8.544], [0.591, 2.062, 8.579], [7.336, 2.501, 8.943], [2.102, 1.363, 6.227], [1.678, 7.81, 5.119], [0.398, 2.769, 10.105], [10.454, 5.477, 14.415], [9.574, 1.588, 8.235], [8.585, 0.908, 10.595], [7.11, 3.944, 9.565], [10.148, 4.237, 10.529], [6.043, 3.928, 10.776], [1.025, 2.388, 5.561], [9.637, 4.157, 6.31], [4.038, 8.484, 5.771], [7.383, 0.137, 8.186], [5.687, 0.768, 6.377], [3.477, 5.566, 10.179], [5.322, 2.79, 11.678], [0.087, 5.702, 9.907], [10.448, 8.305, 8.852], [4.4, 1.049, 9.509], [8.558, 4.28, 10.231], [1.365, 6.654, 7.499], [8.922, 6.267, 7.93], [8.545, 7.423, 10.333], [2.381, 7.884, 9.762], [2.509, 8.99, 5.877], [6.02, 2.752, 13.139], [2.26, 10.498, 5.352], [2.882, 1.034, 10.067], [4.19, 7.248, 8.148], [8.236, 1.189, 9.054], [9.948, 6.637, 5.584], [6.011, 10.142, 7.518], [7.526, 5.428, 5.89], [3.812, 7.075, 9.704], [5.747, 3.474, 6.292], [10.39, 8.318, 15.372], [4.978, 2.168, 6.831], [10.349, 0.289, 12.562], [0.043, 4.214, 12.104], [4.911, 2.234, 8.474], [9.001, 5.64, 6.438], [8.078, 9.425, 12.124], [5.216, 6.1, 6.252], [1.629, 1.094, 7.775], [9.989, 4.133, 13.68], [0.963, 3.523, 7.939], [5.451, 7.364, 12.233], [9.62, 6.906, 9.256], [8.416, 7.841, 11.91], [2.858, 6.682, 15.468], [8.802, 0.363, 12.101], [2.066, 7.394, 14.218], [2.454, 4.449, 18.129], [0.045, 2.794, 14.406], [6.573, 4.87, 8.344], [2.074, 9.091, 7.43], [7.306, 2.816, 15.516], [5.325, 1.371, 10.854], [8.357, 4.0, 13.493], [2.074, 6.966, 16.933], [7.444, 2.719, 13.913], [6.244, 4.941, 6.737], [4.938, 7.596, 6.779], [1.471, 7.997, 8.425], [6.199, 8.6, 7.052], [1.042, 6.544, 5.9], [1.518, 5.007, 5.617], [0.704, 3.779, 6.336], [9.85, 9.193, 19.751], [9.864, 5.953, 18.368], [6.259, 6.486, 22.066], [9.759, 3.963, 21.876], [8.223, 7.03, 18.061], [8.009, 5.371, 22.358], [8.005, 9.25, 23.812], [7.518, 5.168, 17.192], [6.259, 3.962, 21.874], [8.078, 8.174, 19.879], [2.759, 6.486, 22.067], [4.945, 10.315, 15.546], [4.508, 5.372, 22.358], [1.007, 0.123, 22.344], [8.012, 6.811, 23.878], [7.932, 5.061, 20.138], [9.758, 1.243, 22.058], [2.973, 1.594, 18.963], [3.379, 2.511, 16.208], [2.839, 9.593, 17.776], [4.175, 4.972, 20.068], [4.506, 9.251, 23.816], [4.509, 6.81, 23.881], [0.573, 2.742, 19.688], [6.256, 9.214, 21.862], [4.507, 3.997, 23.827], [9.759, 6.488, 22.056], [4.506, 1.555, 23.873], [9.759, 9.217, 21.86], [6.259, 7.961, 23.448], [3.673, 9.392, 14.373], [4.627, 10.231, 20.298], [2.759, 9.212, 21.862], [6.662, 9.697, 16.34], [9.768, 4.438, 19.565], [8.226, 0.212, 15.916], [6.277, 6.828, 18.816], [1.008, 5.371, 22.357], [9.759, 7.959, 23.443], [1.009, 3.997, 23.829], [1.008, 1.555, 23.875], [9.618, 8.629, 17.818], [2.759, 7.96, 23.449], [2.758, 1.238, 22.056], [3.058, 5.115, 15.256], [6.006, 4.812, 19.129], [9.759, 2.704, 23.456], [6.258, 2.704, 23.454], [9.139, 3.02, 18.103], [2.592, 0.965, 17.028], [8.007, 3.997, 23.83], [0.569, 0.837, 17.399], [2.757, 3.962, 21.873], [3.91, 7.778, 19.62], [5.008, 8.602, 13.135], [4.507, 0.122, 22.342], [1.004, 6.81, 23.878], [6.258, 1.238, 22.06], [5.931, 8.591, 19.791], [2.494, 3.325, 19.809], [8.008, 1.555, 23.876], [2.818, 9.637, 19.739], [1.021, 10.424, 20.275], [9.034, 0.433, 19.499], [1.269, 8.058, 19.235], [1.007, 9.25, 23.815], [0.966, 8.739, 16.941], [8.008, 0.125, 22.343], [7.191, 7.719, 16.3], [6.382, 3.082, 18.372], [2.501, 6.434, 19.03], [2.758, 2.704, 23.452], [4.751, 6.002, 12.816], [9.76, 7.475, 12.682], [6.03, 5.987, 15.646], [1.206, 5.257, 20.224], [8.152, 1.337, 13.296], [7.628, 3.342, 17.169], [4.97, 7.648, 10.688], [4.855, 5.105, 17.25], [0.198, 7.176, 14.106], [4.258, 7.508, 15.566], [3.089, 0.157, 13.021], [7.05, 7.095, 12.391], [3.454, 4.15, 16.668], [10.098, 0.676, 14.918], [2.006, 1.496, 11.967], [1.965, 10.069, 15.542], [3.751, 3.196, 11.955], [2.962, 5.187, 12.163], [10.08, 1.591, 18.696], [6.347, 9.662, 18.24]]}, "structure_after_r2SCAN": {"cell_angstrom": [10.5, 10.5, 29.0], "elements": "O O Si O Si O O O O O Si Si O O O O O O O Si O O Si O O O O O Si O O O O Si O Si O Si O O Si O O O Si O O O Si O Si Si Si Si Si O O O O O O O O O Si Si Si Si O Si O Si Hf O O O Hf Hf O O O O O O Hf Hf O O O O O O O O O O O O O O O Hf Hf O O Hf Hf O O Hf Hf O O O Hf O O Hf Hf Hf O Hf O O O O O Hf O O Hf Hf O Hf O O O O Hf Hf O O Hf Hf O O Bi O O Al O O Al O O O Al Bi Bi O O Bi Al O", "tags": "00010011011110000011101100110101000001010110010010111111110011111000000011221221212122212111122122222211211112222122112211212112221121111212111211111111111111111111", "positions_angstrom": [[3.497, 2.172, 6.217], [4.709, 10.22, 8.544], [0.591, 2.062, 8.579], [7.326, 2.485, 9.017], [2.102, 1.363, 6.227], [1.678, 7.81, 5.119], [0.4, 2.755, 10.115], [10.298, 5.285, 14.446], [9.574, 1.588, 8.235], [8.666, 0.736, 10.506], [7.092, 3.95, 9.58], [10.127, 4.217, 10.541], [6.022, 3.907, 10.793], [1.025, 2.388, 5.561], [9.637, 4.157, 6.31], [4.038, 8.484, 5.771], [7.383, 0.137, 8.186], [5.687, 0.768, 6.377], [3.604, 5.566, 10.11], [5.284, 2.734, 11.636], [0.085, 5.681, 9.914], [10.448, 8.305, 8.852], [4.358, 1.041, 9.484], [8.541, 4.286, 10.238], [1.365, 6.654, 7.499], [8.922, 6.267, 7.93], [8.437, 7.359, 10.19], [2.365, 7.86, 9.771], [2.509, 8.99, 5.877], [5.976, 2.581, 13.091], [2.26, 10.498, 5.352], [2.836, 1.055, 10.039], [4.19, 7.248, 8.148], [8.236, 1.189, 9.054], [9.948, 6.637, 5.584], [6.011, 10.142, 7.518], [7.526, 5.428, 5.89], [3.825, 7.113, 9.714], [5.747, 3.474, 6.292], [10.159, 8.234, 14.991], [4.978, 2.168, 6.831], [10.4, 0.063, 12.446], [-0.013, 4.154, 12.117], [4.911, 2.234, 8.474], [9.001, 5.64, 6.438], [8.113, 9.23, 12.059], [5.216, 6.1, 6.252], [1.629, 1.094, 7.775], [9.918, 3.914, 13.679], [0.963, 3.523, 7.939], [5.431, 7.327, 12.297], [9.632, 6.886, 9.23], [8.355, 7.65, 11.778], [2.659, 6.346, 15.281], [8.863, 0.146, 11.968], [1.909, 7.164, 14.026], [2.053, 3.966, 17.72], [-0.047, 2.536, 14.29], [6.573, 4.87, 8.344], [2.074, 9.091, 7.43], [7.34, 2.172, 15.334], [5.291, 1.319, 10.825], [8.273, 3.784, 13.482], [1.742, 6.566, 16.635], [7.436, 2.426, 13.766], [6.244, 4.941, 6.737], [4.938, 7.596, 6.779], [1.471, 7.997, 8.425], [6.199, 8.6, 7.052], [1.042, 6.544, 5.9], [1.518, 5.007, 5.617], [0.704, 3.779, 6.336], [9.444, 8.56, 19.392], [9.524, 5.325, 18.036], [5.89, 5.867, 21.679], [9.39, 3.344, 21.489], [7.883, 6.398, 17.698], [7.639, 4.751, 21.971], [7.635, 8.631, 23.425], [7.191, 4.5, 16.915], [5.889, 3.342, 21.487], [7.678, 7.585, 19.481], [2.389, 5.866, 21.68], [4.327, 9.996, 15.465], [4.139, 4.752, 21.971], [0.638, -0.496, 21.957], [7.642, 6.192, 23.491], [7.599, 4.441, 19.78], [9.388, 0.623, 21.671], [2.785, 1.165, 18.468], [2.972, 2.116, 15.676], [2.494, 9.049, 17.43], [3.824, 4.35, 19.702], [4.136, 8.632, 23.429], [4.139, 6.191, 23.494], [0.322, 2.134, 19.385], [5.886, 8.595, 21.475], [4.137, 3.378, 23.44], [9.389, 5.869, 21.669], [4.137, 0.936, 23.486], [9.389, 8.598, 21.473], [5.89, 7.341, 23.062], [3.282, 8.973, 14.068], [4.264, 9.634, 19.889], [2.389, 8.592, 21.475], [6.146, 8.908, 15.702], [9.45, 3.799, 19.23], [7.723, -0.627, 15.357], [5.92, 6.186, 18.447], [0.638, 4.752, 21.97], [9.389, 7.339, 23.056], [0.64, 3.378, 23.442], [0.638, 0.935, 23.488], [9.289, 7.963, 17.454], [2.389, 7.341, 23.062], [2.388, 0.618, 21.67], [2.804, 4.8, 14.908], [5.674, 4.179, 18.807], [9.389, 2.085, 23.069], [5.888, 2.084, 23.067], [8.888, 2.323, 17.859], [2.78, 0.413, 16.54], [7.637, 3.378, 23.443], [0.2, 0.014, 17.131], [2.387, 3.342, 21.486], [3.525, 7.182, 19.214], [5.254, 8.483, 13.448], [4.137, -0.498, 21.955], [0.634, 6.19, 23.491], [5.888, 0.619, 21.673], [5.557, 7.993, 19.312], [2.213, 2.794, 19.391], [7.638, 0.936, 23.49], [2.447, 9.035, 19.382], [0.636, 9.904, 19.856], [8.641, -0.187, 19.198], [0.878, 7.518, 18.956], [0.637, 8.63, 23.428], [0.612, 8.452, 16.688], [7.638, -0.495, 21.956], [6.938, 6.997, 15.892], [6.072, 2.432, 18.089], [2.069, 5.892, 18.667], [2.388, 2.084, 23.065], [4.589, 6.026, 12.803], [9.709, 7.141, 12.436], [5.751, 5.283, 15.347], [0.846, 4.67, 19.86], [8.139, 1.126, 13.065], [7.386, 2.689, 16.983], [4.849, 7.771, 10.82], [4.518, 4.462, 16.919], [0.024, 6.927, 13.92], [4.076, 7.107, 15.43], [2.98, -0.408, 12.565], [6.996, 6.916, 12.283], [3.044, 3.702, 16.264], [9.715, 0.298, 14.872], [1.955, 1.267, 11.985], [1.722, 9.831, 15.13], [3.73, 3.147, 11.933], [2.888, 5.094, 11.997], [9.873, 0.885, 18.504], [5.905, 8.9, 17.665]]}, "run_times": ["melt and quench of 2 cells with the learned potential PET-MAD, 64 runs (164 atoms): 3,528 to 5,524 s each on 4 vCPUs (AMD EPYC).", "r²SCAN relaxation, 128 runs (164 atoms): 132 to 892 s each on 16 vCPUs (AMD EPYC, Intel Xeon).", "HSE06 single point, 4 runs (164 atoms): 434 to 742 s each on 16 vCPUs (AMD EPYC, Intel Xeon)."]}